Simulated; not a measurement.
{"formula": "LaPd2In", "space_group": "P6_3/mmc", "property": "vacancy", "of": {"defect": "Pd vacancy", "charge": 0}, "method": {"name": "r²SCAN supercell, relaxed in a fixed cell", "program": "dft", "known_error": "In 25 pure metals the vacancy's energy was 0.3 eV from the measured one on average and up to 1.1 eV off; no alloy or metallic compound was checked, and of magnetic compounds only two oxides, whose O vacancies were 0.3 and 0.9 eV too high."}, "notes": ["It is in a supercell of 48 atoms that repeats every 9.3 Å.", "In the compound the chemical potential of Pd is at most its element's, and wherever it is lower, the vacancy costs less by as much."], "values": {"formation_energy_with_its_atom_put_in_its_element_eV": 1.4, "the_same_with_no_atom_moved_eV": 1.45, "element_as": "fcc Pd (space group Fm-3m, ferromagnetic in r²SCAN, unlike the real metal; the moments lower that metal by about 10 meV per Pd atom)", "change_of_net_moment_muB": 0.0}, "structure": {"cell": {"a": 4.661, "c": 9.4}, "sites": [["La", "2c", "1/3", "2/3", 0.25], ["Pd", "4f", "1/3", "2/3", 0.5762], ["In", "2a", 0, 0, 0]], "relaxed_in": "r²SCAN", "starting_structure": "a measured one from the Crystallography Open Database"}, "ground_state": {"method": "r²SCAN", "program": "dft", "energy_above_hull_meV_per_atom": 0, "magnetic_order": "none"}, "notes_on_the_results": {"notes": ["Relaxing moves the nearest atoms: 3 In by under 0.01 Å; 4 Pd by 0.01 Å outwards on average; 4 La by 0.02 Å inwards on average.", "A learned potential (PET-OMat) gave DFT its first guess, and found no other low minimum by pushing the atoms around this vacancy."]}, "run_times": {"this_property": ["The learned potential PET-OMat, relaxations of a supercell with a vacancy (47 atoms, 1 defect position): 24 s on 16 vCPUs (Intel Xeon).", "r²SCAN relaxation in a fixed cell, 2 runs (18 k-points, 4 steps): 58 s (47 atoms) and 63 s (48 atoms) on 16 vCPUs (AMD EPYC).", "r²SCAN single point, 4 runs (47 atoms): from 46 s (18 k-points) to 4.5 min (150 k-points) on 16 vCPUs (AMD EPYC), summing to 8.7 min.", "r²SCAN single point, 2 runs (8 atoms): 8 s (108 k-points) and 90 s (900 k-points) on 4 vCPUs (AMD EPYC).", "Together these used 3.1 vCPU-hours.", "Its runs, timed or not, include those on the perfect crystal, but not any shared ones behind its element's energy."]}}